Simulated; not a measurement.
{"series": "Ions by the loss of CO from Mn(CO)X, in the gas", "what_changes": "the ligand X", "about": "These values are gathered from the members' own records, and the series may have further members that aren't given here. A pair of members is compared in the methods that have both. The methods disagree on it if two put it in opposite orders, each by more than any stated margin, and it's otherwise too close to tell if one is within that margin. Signs are counted likewise. A percentage is null where the mean size is within the margin. Agreement between methods doesn't show that they're right.", "quantities": [{"quantity": "the threshold at 0 K of dissociative ionisation, in eV", "methods_and_checks": ["A threshold is the least energy that an electron has to bring for the parts at rest, with no barrier or resonance calculated, and a negative one means that the step gives out energy. Single points in PySCF, in a triple-zeta basis with diffuse functions (quadruple zeta for CCSD(T)), on ωB97X-D3(BJ) structures, with a shared spin–orbit shift and, unless the value is vertical, zero-point energy. A member may never have been made. Each ion has the lowest form that any start reached. Other isomers weren't searched for, and may lie lower. The check that follows covers only the members that are marked as within it. On 16 measured thresholds of dissociative ionisation (of halomethanes, three hydrides and three carbonyls), ωB97M-V is off by a mean of 0.25 eV (2.1%), which passes the limit of 3% that was set beforehand, as do its trends."], "members": [{"member": "e⁻ + Mn(MeCp)(CO) → Mn(MeCp)⁺ + CO + 2 e⁻ (X = MeCp, methylcyclopentadienyl)", "note": "In the reference determinant of CCSD(T), Mn(MeCp)(CO) is a mixture of spins (⟨S²⟩ is 6.59, against 6.00 for a pure quintet), which makes CCSD(T) and B2GP-PLYP-D3(BJ) less sure.", "ωB97M-V": 7.18, "PBE0-D3(BJ)": 7.42, "r²SCAN-D4": 7.84, "B2GP-PLYP-D3(BJ)": 6.97, "CCSD(T)": 7.19}, {"member": "e⁻ + MnH(CO) → MnH⁺ + CO + 2 e⁻ (X = H)", "note": "In the reference determinant of CCSD(T), MnH(CO) is a mixture of spins (⟨S²⟩ is 6.69, against 6.00 for a pure quintet), which makes CCSD(T) and B2GP-PLYP-D3(BJ) less sure.", "ωB97M-V": 7.67, "PBE0-D3(BJ)": 7.9, "r²SCAN-D4": 8.21, "B2GP-PLYP-D3(BJ)": 7.43, "CCSD(T)": 7.53}, {"member": "e⁻ + MnMe(CO) → MnMe⁺ + CO + 2 e⁻ (X = Me)", "note": "In the reference determinant of CCSD(T), MnMe(CO) is a mixture of spins (⟨S²⟩ is 6.70, against 6.00 for a pure quintet), which makes CCSD(T) and B2GP-PLYP-D3(BJ) less sure. MnMe(CO) keeps 1 imaginary mode, of up to 76i cm⁻¹, which pushing the atoms that way didn't remove.", "ωB97M-V": 7.33, "PBE0-D3(BJ)": 7.48, "r²SCAN-D4": 7.73, "B2GP-PLYP-D3(BJ)": 7.07, "CCSD(T)": 7.19}, {"member": "e⁻ + MnCl(CO) → MnCl⁺ + CO + 2 e⁻ (X = Cl)", "note": "In the reference determinant of CCSD(T), MnCl(CO) is a mixture of spins (⟨S²⟩ is 6.62, against 6.00 for a pure quintet), which makes CCSD(T) and B2GP-PLYP-D3(BJ) less sure.", "ωB97M-V": 8.36, "PBE0-D3(BJ)": 8.61, "r²SCAN-D4": 8.89, "B2GP-PLYP-D3(BJ)": 8.14, "CCSD(T)": 8.27}, {"member": "e⁻ + MnBr(CO) → MnBr⁺ + CO + 2 e⁻ (X = Br)", "note": "In the reference determinant of CCSD(T), MnBr(CO) is a mixture of spins (⟨S²⟩ is 6.61, against 6.00 for a pure quintet), which makes CCSD(T) and B2GP-PLYP-D3(BJ) less sure.", "ωB97M-V": 8.27, "PBE0-D3(BJ)": 8.49, "r²SCAN-D4": 8.77, "B2GP-PLYP-D3(BJ)": 8.03, "CCSD(T)": 8.18}, {"member": "e⁻ + MnI(CO) → MnI⁺ + CO + 2 e⁻ (X = I)", "note": "In the reference determinant of CCSD(T), MnI(CO) is a mixture of spins (⟨S²⟩ is 6.60, against 6.00 for a pure quintet), which makes CCSD(T) and B2GP-PLYP-D3(BJ) less sure.", "ωB97M-V": 8.14, "PBE0-D3(BJ)": 8.32, "r²SCAN-D4": 8.58, "B2GP-PLYP-D3(BJ)": 7.86, "CCSD(T)": 8.02}], "agreement": {"margin": 0.05, "all methods": {"on_each_member's_sign": {"agree": 6, "disagree": 0}, "on_each_pair's_order": {"agree": 14, "disagree": 1}}, "PBE0-D3(BJ) against ωB97M-V": {"on_each_member's_sign": {"agree": 6, "disagree": 0}, "on_each_pair's_order": {"agree": 15, "disagree": 0}, "mean_difference": 0.212, "mean_absolute_difference_as_percent_of_the_mean_size": 2.7, "mean_absolute_difference_in_changes_between_members_as_percent_of_their_mean_size": 7.5}, "r²SCAN-D4 against ωB97M-V": {"on_each_member's_sign": {"agree": 6, "disagree": 0}, "on_each_pair's_order": {"agree": 14, "disagree": 1}, "mean_difference": 0.512, "mean_absolute_difference_as_percent_of_the_mean_size": 6.5, "mean_absolute_difference_in_changes_between_members_as_percent_of_their_mean_size": 17.7}, "B2GP-PLYP-D3(BJ) against ωB97M-V": {"on_each_member's_sign": {"agree": 6, "disagree": 0}, "on_each_pair's_order": {"agree": 15, "disagree": 0}, "mean_difference": -0.242, "mean_absolute_difference_as_percent_of_the_mean_size": 3.1, "mean_absolute_difference_in_changes_between_members_as_percent_of_their_mean_size": 5.1}, "CCSD(T) against ωB97M-V": {"on_each_member's_sign": {"agree": 6, "disagree": 0}, "on_each_pair's_order": {"agree": 14, "disagree": 0, "too_close_to_tell": 1}, "mean_difference": -0.095, "mean_absolute_difference_as_percent_of_the_mean_size": 1.3, "mean_absolute_difference_in_changes_between_members_as_percent_of_their_mean_size": 10.1}}}, {"quantity": "the threshold at 0 K of dissociative attachment, with the electron on what remains, in eV", "methods_and_checks": ["A threshold is the least energy that an electron has to bring for the parts at rest, with no barrier or resonance calculated, and a negative one means that the step gives out energy. Single points in PySCF, in a triple-zeta basis with diffuse functions (quadruple zeta for CCSD(T)), on ωB97X-D3(BJ) structures, with a shared spin–orbit shift and, unless the value is vertical, zero-point energy. A member may never have been made. Each ion has the lowest form that any start reached. Other isomers weren't searched for, and may lie lower. Thresholds of attachment aren't checked against measurements."], "members": [{"member": "e⁻ + Mn(MeCp)(CO) → Mn(MeCp)⁻ + CO (X = MeCp, methylcyclopentadienyl)", "note": "In the reference determinant of CCSD(T), Mn(MeCp)(CO) is a mixture of spins (⟨S²⟩ is 6.59, against 6.00 for a pure quintet), which makes CCSD(T) and B2GP-PLYP-D3(BJ) less sure.", "ωB97M-V": -0.08, "PBE0-D3(BJ)": 0.3, "r²SCAN-D4": 0.8, "B2GP-PLYP-D3(BJ)": -0.42, "CCSD(T)": -0.15}, {"member": "e⁻ + MnH(CO) → MnH⁻ + CO (X = H)", "note": "In the reference determinant of CCSD(T), MnH(CO) is a mixture of spins (⟨S²⟩ is 6.69, against 6.00 for a pure quintet), which makes CCSD(T) and B2GP-PLYP-D3(BJ) less sure.", "ωB97M-V": -0.22, "PBE0-D3(BJ)": 0.18, "r²SCAN-D4": 0.41, "B2GP-PLYP-D3(BJ)": -0.26, "CCSD(T)": -0.32}, {"member": "e⁻ + MnMe(CO) → MnMe⁻ + CO (X = Me)", "note": "In the reference determinant of CCSD(T), MnMe(CO) is a mixture of spins (⟨S²⟩ is 6.70, against 6.00 for a pure quintet), which makes CCSD(T) and B2GP-PLYP-D3(BJ) less sure. MnMe(CO) keeps 1 imaginary mode, of up to 76i cm⁻¹, which pushing the atoms that way didn't remove.", "ωB97M-V": -0.25, "PBE0-D3(BJ)": 0.18, "r²SCAN-D4": 0.42, "B2GP-PLYP-D3(BJ)": -0.32, "CCSD(T)": -0.36}, {"member": "e⁻ + MnCl(CO) → MnCl⁻ + CO (X = Cl)", "note": "In the reference determinant of CCSD(T), MnCl(CO) is a mixture of spins (⟨S²⟩ is 6.62, against 6.00 for a pure quintet), which makes CCSD(T) and B2GP-PLYP-D3(BJ) less sure.", "ωB97M-V": -0.95, "PBE0-D3(BJ)": -0.46, "r²SCAN-D4": -0.15, "B2GP-PLYP-D3(BJ)": -1.07, "CCSD(T)": -1.03}, {"member": "e⁻ + MnBr(CO) → MnBr⁻ + CO (X = Br)", "note": "In the reference determinant of CCSD(T), MnBr(CO) is a mixture of spins (⟨S²⟩ is 6.61, against 6.00 for a pure quintet), which makes CCSD(T) and B2GP-PLYP-D3(BJ) less sure.", "ωB97M-V": -1.01, "PBE0-D3(BJ)": -0.54, "r²SCAN-D4": -0.21, "B2GP-PLYP-D3(BJ)": -1.15, "CCSD(T)": -1.11}, {"member": "e⁻ + MnI(CO) → MnI⁻ + CO (X = I)", "note": "In the reference determinant of CCSD(T), MnI(CO) is a mixture of spins (⟨S²⟩ is 6.60, against 6.00 for a pure quintet), which makes CCSD(T) and B2GP-PLYP-D3(BJ) less sure.", "ωB97M-V": -1.09, "PBE0-D3(BJ)": -0.61, "r²SCAN-D4": -0.27, "B2GP-PLYP-D3(BJ)": -1.24, "CCSD(T)": -1.19}], "agreement": {"margin": 0.05, "all methods": {"on_each_member's_sign": {"agree": 3, "disagree": 3}, "on_each_pair's_order": {"agree": 12, "disagree": 2, "too_close_to_tell": 1}}, "PBE0-D3(BJ) against ωB97M-V": {"on_each_member's_sign": {"agree": 3, "disagree": 3}, "on_each_pair's_order": {"agree": 14, "disagree": 0, "too_close_to_tell": 1}, "mean_difference": 0.442, "mean_absolute_difference_as_percent_of_the_mean_size": 73.6, "mean_absolute_difference_in_changes_between_members_as_percent_of_their_mean_size": 10.2}, "r²SCAN-D4 against ωB97M-V": {"on_each_member's_sign": {"agree": 3, "disagree": 3}, "on_each_pair's_order": {"agree": 14, "disagree": 0, "too_close_to_tell": 1}, "mean_difference": 0.767, "mean_absolute_difference_as_percent_of_the_mean_size": 127.8, "mean_absolute_difference_in_changes_between_members_as_percent_of_their_mean_size": 20.9}, "B2GP-PLYP-D3(BJ) against ωB97M-V": {"on_each_member's_sign": {"agree": 6, "disagree": 0}, "on_each_pair's_order": {"agree": 12, "disagree": 2, "too_close_to_tell": 1}, "mean_difference": -0.143, "mean_absolute_difference_as_percent_of_the_mean_size": 23.9, "mean_absolute_difference_in_changes_between_members_as_percent_of_their_mean_size": 21.7}, "CCSD(T) against ωB97M-V": {"on_each_member's_sign": {"agree": 6, "disagree": 0}, "on_each_pair's_order": {"agree": 14, "disagree": 0, "too_close_to_tell": 1}, "mean_difference": -0.0933, "mean_absolute_difference_as_percent_of_the_mean_size": 15.6, "mean_absolute_difference_in_changes_between_members_as_percent_of_their_mean_size": 3.2}}}]}